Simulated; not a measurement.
{"formula": "Na3MoF7", "space_group": "Cm", "property": "refractive index and optical absorption", "method": {"name": "r²SCAN+U by independent particles, moved to HSE06's gap, without excitons, local fields, phonons or spin–orbit coupling", "program": "dft", "known_error": "We have no test on magnets, and in our tests on 54 other crystals with direct gaps over 1.2 eV, it missed the refractive index measured below the gap by 3% on average."}, "notes": ["In a magnet one shift for all transitions is crude, and those within an ion's own shell, which colour many such crystals, are missing.", "The onsets share the error of HSE06's gap. In our one test on a magnet of a 4d or 5d metal HSE06's gap was about 2 eV wider than the measured one, and in 44 magnetic insulators of 3d metals it missed by 0.7 eV on average.", "Coordinates of k are in the reciprocal axes of the conventional cell.", "The remaining notes are on the crystal's structure and ground state.", "The gap in r²SCAN+U may be too narrow, but a U on Mo or W can also open a gap in a crystal that is really a metal.", "r²SCAN+U can choose the wrong magnetic order, or give one to a crystal that really has none."], "caution": "Some of these results are doubtful; see the notes after them.", "values": {"refractive_index_at_long_wavelengths": 1.48, "electronic_permittivity": 2.2, "refractive_index_at_589_nm": 1.5, "refractive_index_at_589_nm_by_polarisation": {"at 21° from a": 1.48, "along b": 1.5, "at 55° from c": 1.51}, "birefringence_at_long_wavelengths": 0.026, "birefringence_at_589_nm": 0.029, "abbe_number": 52, "onset_of_direct_absorption_at_1_per_μm_eV": 5.08, "onset_above_band_gap_eV": 1.23, "onset_of_direct_absorption_at_10_per_μm_eV": 7.33, "direct_absorption_at_589_nm_per_μm": 0, "efficiency_of_an_ideal_solar_cell_0.5_μm_thick_by_direct_absorption_percent": 0.0}, "structure": {"cell": {"a": 7.458, "b": 7.805, "c": 6.036, "beta": 123.75}, "sites": [["Na", "2a", 0, 0, 0], ["Na", "4b", 0.0286, 0.2718, 0.5701], ["Mo", "2a", 0.4777, 0, 0.0345], ["F", "2a", 0.1522, 0, 0.7593], ["F", "2a", 0.3571, 0, 0.2683], ["F", "2a", 0.6567, 0, 0.877], ["F", "4b", 0.1805, 0.3347, 0.3142], ["F", "4b", 0.3985, 0.2299, 0.8438]], "relaxed_in": "r²SCAN+U (U = 2.7 eV on Mo)", "starting_structure": "a calculated one from the Alexandria database"}, "ground_state": {"method": "r²SCAN+U", "program": "dft", "energy_above_hull_meV_per_atom": 1, "magnetic_order": "ferromagnetic", "kind_of_order_is_decided_in_this_method": false}, "notes_on_the_results": {"notes": ["Every transition is moved up by 0.33 eV, which makes the least direct gap 3.86 eV, as in HSE06. That is also its band gap, to within 0.02 eV.", "The transition across r²SCAN+U's least direct gap, at a point near k = (1, 0.1, −0.5), is forbidden or nearly so: its Kane energy 2|p|²/m is under 0.01 eV. No transition at that point up to 3.0 eV higher has a mean Kane energy of 1 eV.", "Direct absorption that is under 1 per μm, but can still matter in a thick piece, begins at the least direct gap of 3.86 eV.", "Some polarisation reaches 1 per μm at 5.06 eV, but from 5.19 to 6.27 eV none does, and only at 6.59 eV do they all. The first polarisation lies nearly perpendicular to the ab plane and the last at 15° from a, 66° apart. In between, the strongest absorption falls back to 0.01 per μm, at 5.40 eV.", "Up to 11 eV, the mean ε₂, smoothed by 0.1 eV, has peaks of 2.7 at 8.4 eV and 3.2 at 9.4 eV.", "A weaker band lies below the main absorption, and the onset at 1 per μm may be either's.", "The remaining notes are on the crystal's structure and ground state.", "The magnetic order is undecided, since the lowest states are too close to rank with confidence.", "The gap depends on the order: in r²SCAN+U and on the same k-points, another state, with opposed spins and no net moment, has a gap that is 0.07 eV wider."]}, "run_times": {"this_property": ["HSE06 single point with band energies, 2 runs (11 atoms, 36 k-points, bands at 7 k-points, spin-polarised): 25 to 87 s each on 16 vCPUs (Intel Xeon).", "PBEsol+U single point, 2 runs (11 atoms, 16 k-points, spin-polarised): 6 to 7 s each on 4 vCPUs (Intel Xeon).", "PBEsol+U search for the lowest filling of the orbitals (11 atoms, 16 k-points, spin-polarised, light settings): 12 s on 4 vCPUs (Intel Xeon).", "r²SCAN+U single point with independent-particle optics (11 atoms, 294 k-points, 84 bands, k·p interpolation between the k-points, spin-polarised): 88 s on 16 vCPUs (Intel Xeon).", "r²SCAN+U single point with independent-particle optics (11 atoms, 294 k-points, 1 k-point for the optics, 25 empty bands, spin-polarised): 39 s on 16 vCPUs (Intel Xeon).", "Together these used 65 vCPU-minutes."]}}